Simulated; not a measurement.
{"formula": "Pd9In2Te", "space_group": "P4/mmm", "property": "Bader charges", "method": {"name": "r²SCAN, with Bader's analysis of the density", "program": "our DFT code", "known_error": "In our tests on over 100 crystals, our DFT code's and VASP's mean charges of an element differed by 0.01 e in the median, and by about 0.3 e at most, in perchlorates, where our DFT code's match a calculation with all the electrons."}, "notes": ["Sites are numbered by element in the order of the structure's list, and are given only where an element's atoms differ by 0.05 e or more.", "A Bader charge is not an oxidation state: in a salt it's usually smaller, and in an alloy it also counts how the atoms share the space.", "Our own script averages the atoms' charges, and gives any maximum of the density on a bond between two like atoms of a non-metal or metalloid to those atoms.", "Electrons between the atoms, as in an electride, count as an atom's unless the density has a maximum there.", "The values leave out spin–orbit coupling."], "values": {"mean_charges_e": {"Pd": -0.23, "In": 0.84, "Te": 0.39}, "charges_of_unlike_sites_e": {"Pd1": -0.12, "Pd2": -0.3, "Pd3": -0.28, "Pd4": -0.2}, "mean_basin_volumes_Å3": {"Pd": 16.2, "In": 14.7, "Te": 18.6}}, "structure": {"cell": {"a": 4.004, "c": 12.109}, "sites": [["Pd", "1a", 0, 0, 0], ["Pd", "2e", 0, 0.5, 0.5], ["Pd", "2g", 0, 0, 0.3325], ["Pd", "4i", 0, 0.5, 0.168], ["In", "2h", 0.5, 0.5, 0.3376], ["Te", "1c", 0.5, 0.5, 0]], "relaxed_in": "r²SCAN", "starting_structure": "a calculated one from the Alexandria database"}, "ground_state": {"method": "r²SCAN", "program": "our DFT code", "energy_above_hull_meV_per_atom": 39, "magnetic_order": "none"}, "run_times": {"this_property": ["Our DFT code, r²SCAN single point with Bader charges (12 atoms, 432 k-points): 35 s on 4 vCPUs (AMD EPYC)."]}}